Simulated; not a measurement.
{"material": "amorphous Zn₆₀Sn₄₀ oxide", "family": "amorphous oxide semiconductors", "design": {"base": "Zn", "second": "Sn", "second_percent": 40, "third": null, "third_percent": 0, "fourth": null, "fourth_percent": 0}, "nominal_atomic_percent": {"O": 58.33, "Sn": 16.67, "Zn": 25.0}, "method": "One cell of this glass, which learned potentials quenched from the melt and DFT then relaxed. One cell's values scatter about the glass's. Springs kept the hot anions from pairing. So fast a quench leaves more disorder than a real glass has, and the composition may really crystallise or unmix. VASP then calculated the cells in r²SCAN+rVV10 at one k-point, without spin. A cell counts as relaxed if no force is over 0.15 eV/Å. A learned potential proposes how the ions follow a strain or a field, and directions in which it slides are pinned. That can leave one cell's modulus a fifth too high. The moduli are Voigt's averages, an upper bound. Neighbours are counted within 1.32 times the cation's usual distance to its three nearest anions, and their means are over the cations. The mean bond length averages each kind of bond's median. The formation energy is from the elements' crystals and molecules, whose runs had their own cutoff and k-meshes, with no correction. The electrons' responses are plain r²SCAN's. ε∞ is from our DFT code, by perturbation theory on a 3×3×3 mesh, with the cells as VASP had relaxed them. The ions' part of κ is VASP's, with Born charges from a finite field at one k-point. The spectrum is VASP's, of independent electrons on a 3×3×3 mesh, with the empty bands raised by HSE06's shift. Tauc's line is fitted where α is 30,000 to 200,000 per cm, and no gap is given where it ends well below the cells' lowest transitions. The index is at 633 nm, from our DFT code's ε∞, with that spectrum's dispersion.", "check_against_measurements": {"summary": "Against measurements on dense films and bulk glasses of oxides and oxynitrides, this method's mean error, and its root-mean-square error in a change, were: density 1% low and 5% (45 cases); Young's modulus 18% low and 21% (29 cases); index 1% high and 3% (34 cases); dielectric constant κ 3% low and 37% (76 cases); Tauc gap 13% low and 23% (31 cases, and 1 with no value). Over amorphous materials of all sorts, they were 1% high and 2% for 50 bond lengths, and 1% high and 13% for 53 coordination numbers. No formation energy or thermal conductivity was compared. Those cases had ε∞ from VASP's finite field at one k-point, so the index and κ with our DFT code's ε∞ haven't been compared with measurements.", "properties": {"density": {"bar": "met", "least_change_taken_as_resolved": "12%"}, "Young's modulus": {"bar": "missed, with an error in a change of 21% (23% among films), against a bar of 11% and 64% for predicting no change", "least_change_taken_as_resolved": "26%"}, "refractive index": {"bar": "missed, with an error in a change of 4.1% among films, against a bar of 3.5% and 19% for predicting no change", "least_change_taken_as_resolved": "7%"}, "dielectric constant κ": {"bar": "missed, with an error in a change of 37% (45% among films), against a bar of 15% and 90% for predicting no change", "least_change_taken_as_resolved": "57%"}, "mean bond length": {"bar": "missed, with an error in a change of 2.7% among films, against a bar of 2% and 22% for predicting no change", "least_change_taken_as_resolved": "4%"}, "mean coordination number": {"bar": "missed, with an error in a change of 13% (15% among films), against a bar of 10% and 69% for predicting no change", "least_change_taken_as_resolved": "17%"}}}, "atoms_in_the_cell": {"O": 59, "Sn": 17, "Zn": 25}, "density_g_per_cm3": 6.227, "youngs_modulus_gpa": 113.242, "mean_coordination": 4.952, "mean_bond_length_angstrom": 2.026, "formation_energy_ev_per_atom": -1.68, "static_dielectric_constant": 14.68, "refractive_index": 2.151, "bulk_modulus_gpa": 113.076, "shear_modulus_gpa": 42.474, "electronic_dielectric_constant": 4.361, "hse06_gap_between_levels_at_gamma_ev": 2.265, "failures": [], "structure_from_the_learned_potential": {"cubic_cell_side_angstrom": 10.758, "positions_angstrom": {"O": [[6.43, 2.009, 7.155], [2.023, 1.716, 10.022], [0.489, 4.164, 9.814], [3.135, 4.266, 9.189], [2.021, 8.007, 3.115], [8.512, 3.239, 6.269], [3.211, 9.691, 0.465], [5.545, 5.018, 6.561], [3.096, 5.666, 3.702], [9.994, 0.766, 1.556], [7.743, 5.323, 1.301], [2.134, 10.233, 5.733], [5.541, 6.538, 2.442], [7.398, 9.154, 5.441], [8.295, 8.558, 2.345], [7.496, 1.77, 9.896], [3.27, 4.448, 1.047], [8.13, 4.062, 9.024], [5.78, 3.953, 4.127], [0.629, 2.423, 6.626], [9.357, 6.725, 9.757], [0.833, 9.952, 8.539], [8.508, 9.384, 10.179], [4.8, 1.283, 9.587], [10.231, 9.682, 4.647], [7.426, 6.576, 4.707], [2.394, 0.215, 3.165], [9.763, 8.416, 7.46], [4.902, 0.909, 3.729], [2.985, 2.923, 4.161], [4.156, 1.883, 1.45], [4.949, 9.135, 3.015], [10.281, 1.886, 4.14], [3.554, 1.869, 6.806], [1.218, 2.712, 1.739], [7.507, 7.204, 7.594], [4.501, 7.32, 7.857], [3.673, 9.798, 8.382], [9.391, 3.244, 0.962], [6.979, 2.482, 1.734], [2.742, 4.882, 6.602], [10.002, 1.768, 9.141], [6.456, 10.093, 8.357], [6.049, 10.209, 1.033], [0.33, 8.788, 0.464], [8.873, 4.052, 3.565], [10.099, 6.966, 4.842], [4.751, 10.366, 5.979], [5.533, 4.171, 10.528], [8.999, 0.494, 7.086], [5.91, 7.453, 10.568], [0.728, 4.684, 4.243], [1.246, 6.844, 9.037], [10.383, 5.155, 6.967], [4.558, 7.67, 5.285], [0.823, 5.542, 1.556], [7.747, 0.8, 3.891], [3.272, 6.918, 0.132], [1.782, 7.709, 6.187]], "Sn": [[4.202, 10.682, 1.941], [10.53, 8.331, 9.364], [7.498, 3.642, 0.152], [4.994, 0.694, 7.696], [8.281, 2.228, 8.037], [4.941, 5.841, 0.724], [1.808, 5.493, 10.478], [3.484, 8.767, 6.604], [3.272, 1.059, 4.955], [6.962, 10.689, 10.177], [3.8, 2.778, 10.471], [10.245, 3.636, 5.361], [2.051, 4.204, 2.783], [0.199, 2.372, 0.001], [6.116, 6.915, 6.234], [8.705, 2.124, 2.718], [8.721, 8.218, 4.235]], "Zn": [[9.203, 6.649, 6.63], [6.596, 3.455, 5.819], [1.249, 6.62, 4.356], [4.149, 5.356, 7.899], [4.326, 8.31, 9.623], [7.574, 7.312, 9.63], [1.317, 9.516, 3.987], [8.03, 9.461, 7.315], [2.345, 10.575, 9.667], [0.179, 0.861, 7.714], [3.983, 7.428, 3.427], [2.203, 3.205, 7.374], [6.168, 10.313, 4.412], [3.999, 4.539, 5.052], [0.773, 1.166, 2.793], [9.481, 9.644, 1.208], [9.783, 5.04, 8.875], [2.017, 8.298, 1.224], [9.141, 0.529, 5.165], [9.686, 5.058, 1.888], [0.449, 9.183, 6.447], [1.36, 6.084, 7.188], [7.093, 5.21, 3.266], [6.401, 8.341, 1.821], [5.384, 2.591, 2.859]]}}, "structure_relaxed_by_dft": {"cubic_cell_side_angstrom": 10.702, "positions_angstrom": {"O": [[6.403, 1.97, 7.107], [2.02, 1.696, 9.963], [0.496, 4.132, 9.756], [3.105, 4.222, 9.121], [2.012, 7.964, 3.097], [8.471, 3.204, 6.213], [3.236, 9.622, 0.451], [5.533, 4.977, 6.555], [3.093, 5.629, 3.67], [9.937, 0.782, 1.511], [7.67, 5.319, 1.254], [2.084, 10.207, 5.715], [5.522, 6.491, 2.452], [7.349, 9.097, 5.427], [8.269, 8.482, 2.32], [7.51, 1.745, 9.849], [3.256, 4.419, 1.034], [8.06, 4.053, 8.941], [5.736, 3.942, 4.111], [0.672, 2.402, 6.549], [9.328, 6.667, 9.76], [0.815, 9.891, 8.483], [8.471, 9.329, 10.108], [4.827, 1.27, 9.558], [10.164, 9.632, 4.603], [7.395, 6.532, 4.707], [2.382, 0.202, 3.134], [9.703, 8.338, 7.414], [4.872, 0.924, 3.731], [2.957, 2.912, 4.14], [4.12, 1.872, 1.447], [4.93, 9.086, 3.021], [10.223, 1.876, 4.105], [3.544, 1.88, 6.787], [1.212, 2.699, 1.717], [7.463, 7.148, 7.589], [4.473, 7.293, 7.842], [3.632, 9.771, 8.344], [9.336, 3.256, 0.941], [6.922, 2.469, 1.707], [2.729, 4.874, 6.568], [9.985, 1.784, 9.045], [6.402, 10.014, 8.315], [6.042, 10.163, 1.06], [0.353, 8.79, 0.457], [8.811, 4.049, 3.533], [10.049, 6.919, 4.807], [4.71, 10.296, 5.945], [5.494, 4.148, 10.444], [8.964, 0.467, 7.051], [5.88, 7.425, 10.534], [0.711, 4.666, 4.194], [1.248, 6.835, 8.991], [10.331, 5.109, 6.922], [4.522, 7.615, 5.268], [0.811, 5.543, 1.538], [7.702, 0.783, 3.844], [3.262, 6.881, 0.133], [1.76, 7.677, 6.14]], "Sn": [[4.189, 10.625, 1.944], [10.451, 8.294, 9.322], [7.45, 3.626, 0.126], [4.956, 0.681, 7.658], [8.251, 2.207, 7.98], [4.928, 5.807, 0.729], [1.795, 5.473, 10.418], [3.452, 8.719, 6.584], [3.232, 1.067, 4.94], [6.907, 10.631, 10.124], [3.786, 2.753, 10.411], [10.206, 3.617, 5.326], [2.04, 4.185, 2.758], [0.188, 2.342, 10.699], [6.078, 6.88, 6.222], [8.65, 2.132, 2.692], [8.674, 8.175, 4.215]], "Zn": [[9.129, 6.581, 6.578], [6.554, 3.422, 5.785], [1.253, 6.584, 4.333], [4.14, 5.33, 7.878], [4.3, 8.305, 9.608], [7.538, 7.235, 9.611], [1.299, 9.463, 3.959], [7.984, 9.385, 7.3], [2.295, 10.496, 9.636], [0.218, 0.854, 7.633], [3.965, 7.387, 3.416], [2.194, 3.208, 7.396], [6.134, 10.264, 4.396], [3.976, 4.519, 5.043], [0.772, 1.156, 2.773], [9.43, 9.599, 1.205], [9.728, 5.005, 8.828], [2.019, 8.23, 1.209], [9.081, 0.532, 5.14], [9.62, 5.075, 1.849], [0.424, 9.144, 6.413], [1.347, 6.063, 7.154], [7.056, 5.187, 3.254], [6.376, 8.284, 1.812], [5.332, 2.597, 2.843]]}}, "run_times": ["r²SCAN response to a field in our DFT code, 4 runs (101 to 103 atoms): 27 to 33 s each on one H100."]}